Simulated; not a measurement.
{"formula": "CdZn3Se4", "space_group": "Amm2", "property": "orbital make-up of the electronic states", "method": {"name": "r²SCAN+rVV10, with Löwdin's projections of the states", "program": "our DFT code", "known_error": "In our tests on 61 crystals, our DFT code and VASP agreed within 0.05 eV on a centre and 1 point on a share nine times in ten, but another choice of orbitals often changes a share by 10 to 60% of itself, and typically moves a centre by 0.1 eV, or by 0.3 for an early metal's d and 0.7 for a metal's p."}, "notes": ["Our DFT code projects the states on free atoms' orbitals, made orthogonal by Löwdin's method, and our own script averages over energy, so counts and shares are approximate.", "A shell's centre is the mean energy of the middle 80% of its filled states, over all its element's atoms, and its marks are the means around their 10% and 90% points. Its count includes its share of the bonds, so a formally empty shell has one too.", "In our tests against measurement (in arXiv:1505.05245 and arXiv:2007.11150), r²SCAN put the d states of Zn and Cd 1.6 to 3.2 eV too high.", "Energies are from the valence-band top, and states are counted down to −17 eV. A shell may have gaps between its marks, so its centre is a mean and needn't be a level. Weight in a distant band can pull a mark far out, and the centre too.", "The shares of the highest filled and the lowest empty state are means over any states that are degenerate with them. Those within 0.3 eV can differ, since a flatter band nearby can outweigh that state.", "These states are calculated without spin–orbit coupling, which would split Se 4p.", "The remaining notes are on the crystal's structure and ground state.", "The gap in r²SCAN+rVV10 is typically 20 to 30% too narrow, by our tests."], "caution": "Some of these results are doubtful; see the notes after them.", "values": {"filled_shells": {"Cd 4d": {"electrons_per_atom": 10.0, "centre_eV": -7.99, "lower_mark_eV": -8.1, "upper_mark_eV": -7.6}, "Zn 3d": {"electrons_per_atom": 10.0, "centre_eV": -6.49, "lower_mark_eV": -6.7, "upper_mark_eV": -6.1}, "Se 4p": {"electrons_per_atom": 5.2, "centre_eV": -2.48, "lower_mark_eV": -5.4, "upper_mark_eV": -0.8}}, "shares_within_0.3_eV_of_the_valence_band_top_percent": {"Se 4p": 91, "Zn 3d": 4, "Cd 4d": 2, "the rest": 2}, "shares_within_0.3_eV_of_the_conduction_band_bottom_percent": {"Se 4p": 8, "the rest": 92}, "shares_of_the_highest_filled_state_percent": {"Se 4p": 92, "Zn 3d": 4, "Cd 4d": 3, "the rest": 1}, "shares_of_the_lowest_empty_state_percent": {"the rest": 100}}, "structure": {"cell": {"a": 4.057, "b": 8.147, "c": 11.548}, "sites": [["Cd", "2a", 0, 0, 0], ["Zn", "2a", 0, 0, 0.4969], ["Zn", "4e", 0.5, 0.2486, 0.2477], ["Se", "2b", 0.5, 0, 0.3722], ["Se", "2b", 0.5, 0, 0.8606], ["Se", "4d", 0, 0.2381, 0.6284]], "relaxed_in": "r²SCAN+rVV10", "starting_structure": "a calculated one from the Materials Project"}, "ground_state": {"method": "r²SCAN+rVV10", "program": "our DFT code", "energy_above_hull_meV_per_atom": 19, "magnetic_order": "none"}, "notes_on_the_results": {"notes": ["At the conduction-band bottom the band is so light that few k-points lie near it, so the shares within 0.3 eV of it may be off by 10 points.", "The rest of the states lies in shells that aren't named, such as most elements' outer s, or in no orbital, as between the atoms. At the conduction-band bottom it is so large that the named shells are a poor description. Most metals' empty p shells aren't projected on, so their neighbours' counts and shares take in part of that weight.", "The remaining notes are on the crystal's structure and ground state.", "Another structure of this formula, one from the Materials Project in space group P-43m, lies 6 meV per atom below the crystal."]}, "run_times": {"this_property": ["Our DFT code, r²SCAN+rVV10 single point with density of states (8 atoms, 96 k-points, 1,134-point k-mesh for the density of states): 28 s on 16 vCPUs (AMD EPYC)."]}}